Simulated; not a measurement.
{"formula": "C12H12F4O8Zn", "space_group": "P-1", "property": "surface energy and band edges", "of": {"face": "(0 1 -1)", "termination": "half a plane of H, with H at 0.63 Å beneath it as cut"}, "method": {"name": "r²SCAN+rVV10 on a slab, with HSE06 for the band edges that are marked so", "program": "dft", "known_error": "In our tests on ten faces, ionisation energies were on average 0.4 eV off in HSE06 and 0.8 in r²SCAN, and up to 1.1 and 1.7 too low (MgO), and seven faces' affinities 0.3 and 0.4 eV off on average, and up to 0.9 and 1.2; the surface energy is untested."}, "notes": ["Layers, chains or molecules can stay where the learned potential left them, with forces under the limit, so the outer atoms' moves are unsure.", "The cut leaves half of one plane on each side, and a face that ends in a whole plane can have very different values.", "The cut breaks no bond between nearest neighbours.", "The slab is bare and stoichiometric. A learned potential (PET-OMat) chose its cut and starting positions, from which r²SCAN+rVV10 relaxed it, with its middle held. A reconstruction may have been missed.", "The remaining notes are on the crystal's structure and ground state.", "The gap in r²SCAN+rVV10 is typically 20 to 30% too narrow, by our tests."], "structure": {"cell": {"a": 4.99, "b": 8.788, "c": 9.176, "alpha": 116.73, "beta": 97.67, "gamma": 93.47}, "sites": [["Zn", "1a", 0, 0, 0], ["H", "2i", 0.0239, 0.2919, 0.7872], ["H", "2i", 0.1002, 0.0764, 0.6997], ["H", "2i", 0.0939, 0.2974, 0.043], ["H", "2i", 0.3904, 0.7977, 0.1329], ["H", "2i", 0.3979, 0.9267, 0.3489], ["H", "2i", 0.4829, 0.0779, 0.1873], ["C", "2i", 0.0056, 0.1718, 0.7955], ["C", "2i", 0.1961, 0.6723, 0.7674], ["C", "2i", 0.2906, 0.8941, 0.2245], ["C", "2i", 0.3505, 0.583, 0.6289], ["C", "2i", 0.3704, 0.6362, 0.5087], ["C", "2i", 0.4835, 0.4443, 0.6169], ["O", "2i", 0.0459, 0.5819, 0.8042], ["O", "2i", 0.1554, 0.197, 0.9521], ["O", "2i", 0.2333, 0.8362, 0.8364], ["O", "2i", 0.2976, 0.0452, 0.2013], ["F", "2i", 0.2401, 0.7651, 0.5091], ["F", "2i", 0.4839, 0.3909, 0.7318]], "relaxed_in": "r²SCAN+rVV10", "starting_structure": "a measured one from the Crystallography Open Database", "slab": {"atoms": 111, "thickness_A": 22.9, "surface_cell": {"a": 4.99, "b": 9.43, "gamma": 79.3}}}, "values": {"surface_energy_J_per_m2": 0.11, "ionisation_energy_eV": 6.03, "electron_affinity_eV": 2.61, "ionisation_energy_hse06_eV": 6.62, "electron_affinity_hse06_eV": 2.29, "gap_at_face_eV": 3.42, "tensile_surface_stress_averaged_over_directions_N_per_m": 0.0, "outer_atoms_move_out_from_slab_middle_A": {"H": -0.01}}, "ground_state": {"method": "r²SCAN+rVV10", "program": "dft", "energy_above_hull_meV_per_atom": 269, "magnetic_order": "none"}, "notes_on_the_results": {"notes": ["The remaining notes are on the crystal's structure and ground state.", "Its volume ends 6% smaller than in the measured structure from which it began. The calculation leaves out thermal and zero-point expansion."]}, "run_times": {"this_property": ["The learned potential PET-OMat, first guess at the structure, which DFT may not use (37 atoms): 18 s on 4 vCPUs (AMD EPYC).", "The learned potential PET-OMat, screening and relaxations of candidate slabs, 4 runs: from 3.6 min (at most 128 atoms, 1 face) to 10 min (at most 128 atoms, 13 faces) on 16 vCPUs, summing to 24 min.", "r²SCAN+rVV10 relaxation in a fixed cell, 6 runs (cell with vacuum): from 31 s (74 atoms, 8 k-points, 7 steps) to 2.0 min (111 atoms, 4 k-points, 11 steps) on 16 vCPUs (Intel Xeon), summing to 7.5 min.", "r²SCAN+rVV10 single point, 12 runs: from 8 s (37 atoms, 60 k-points) to 55 s (185 atoms, 6 k-points, cell with vacuum) on 16 vCPUs (Intel Xeon), summing to 5.1 min.", "r²SCAN+rVV10 single point with band energies, 5 runs: from 5 s (37 atoms, 20 k-points, bands at 1 k-point) to 4.1 min (185 atoms, 6 k-points, bands at 17 k-points, cell with vacuum) on 16 vCPUs (Intel Xeon), summing to 7.3 min.", "HSE06 single point with band energies (37 atoms, 20 k-points, bands at 3 k-points): 24 s on 16 vCPUs (Intel Xeon).", "HSE06 single point, 3 runs (cell with vacuum): from 64 s (74 atoms, 6 k-points) to 2.0 min (111 atoms, 4 k-points) on 16 vCPUs (Intel Xeon), summing to 4.9 min.", "Together these used 13 vCPU-hours.", "These runs were for 3 cuts of its faces together."]}}